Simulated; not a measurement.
{"formula": "Sc6Zn2CO", "space_group": "Fm-3m", "property": "Bader charges", "method": {"name": "r²SCAN, with Bader's analysis of the density", "program": "our DFT code", "known_error": "In our tests on over 100 crystals, our DFT code's and VASP's mean charges of an element differed by 0.01 e in the median, and by about 0.3 e at most, in perchlorates, where our DFT code's match a calculation with all the electrons."}, "notes": ["A Bader charge is not an oxidation state: in a salt it's usually smaller, and in an alloy it also counts how the atoms share the space.", "Our own script averages the atoms' charges, and gives any maximum of the density on a bond between two like atoms of a non-metal or metalloid to those atoms.", "Electrons between the atoms, as in an electride, count as an atom's unless the density has a maximum there."], "structure": {"cell": {"a": 8.839}, "sites": [["Sc", "24e", 0.2488, 0, 0], ["Zn", "8c", 0.25, 0.25, 0.25], ["C", "4a", 0, 0, 0], ["O", "4b", 0.5, 0.5, 0.5]], "relaxed_in": "r²SCAN", "starting_structure": "a calculated one from the Alexandria database"}, "values": {"mean_charges_e": {"Sc": 1.46, "Zn": -2.39, "C": -2.39, "O": -1.57}, "mean_basin_volumes_Å3": {"Sc": 12.4, "Zn": 34.6, "C": 16.7, "O": 12.4}}, "ground_state": {"method": "r²SCAN", "program": "our DFT code", "energy_above_hull_meV_per_atom": 0, "magnetic_order": "none"}, "run_times": {"this_property": ["Our DFT code, r²SCAN single point with Bader charges (10 atoms, 8×8×8 k-mesh): 12 s on 4 vCPUs (AMD EPYC)."]}}